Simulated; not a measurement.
{"formula": "Eu2GaO3F", "space_group": "P4/nmm", "property": "electric field gradients and quadrupole couplings", "method": {"name": "r²SCAN", "program": "dft", "known_error": "In our tests on 74 crystals, none a known magnet or with a U, 83 quadrupole couplings lay typically 10% from the measured ones, but small ones can be far off, and in four salts with nearly degenerate d orbitals Fe's Mössbauer splittings were mostly 1.6 to 3 times too large."}, "notes": ["The gradients are for atoms at rest. Vzz is the tensor's principal value of largest size. A coupling is the size of eQVzz/h, for the isotope's tabulated quadrupole moment Q (Stone, IAEA, INDC(NDS)-0833, 2021). A site's number counts its element's sites in the structure's order.", "Spin–orbit coupling is left out, which can move the gradients at and beside Eu. In our tests it moved some heavy elements' by next to nothing, and Bi's in Bi₂Se₃ by over half.", "We haven't compared a gradient at Eu with measurement, so the known error doesn't cover it.", "The gradients are those of the magnetic state, whose order, uneven filling of the orbitals or slight distortion can give a site a gradient or an asymmetry that the structure's symmetry forbids. Where it makes a site's atoms differ, the largest is given. An NQR line leaves out the hyperfine field of that order, which would split it.", "The remaining notes are on the crystal's structure and ground state.", "r²SCAN can make the volume of a compound of divalent Eu 5% too small.", "r²SCAN can choose the wrong magnetic order in a metal."], "caution": "The crystal's structure or ground state is in some doubt; see the notes after the results.", "values": {"sites": {"Eu1": {"Vzz_1e21_V_per_m2": -9.09, "asymmetry": 0.0, "isotope": "151Eu", "quadrupole_coupling_size_MHz": 199, "highest_NQR_line_MHz": 59.6}, "Eu2": {"Vzz_1e21_V_per_m2": -13.7, "asymmetry": 0.0, "isotope": "151Eu", "quadrupole_coupling_size_MHz": 299, "highest_NQR_line_MHz": 89.6}, "Ga": {"Vzz_1e21_V_per_m2": 3.61, "asymmetry": 0.0, "Vzz_axis": "along c (towards a neighbouring O)", "isotope": "69Ga", "quadrupole_coupling_size_MHz": 14.9, "highest_NQR_line_MHz": 7.46}, "O1": {"Vzz_1e21_V_per_m2": 3.39, "asymmetry": 0.0, "isotope": "17O", "quadrupole_coupling_size_MHz": 2.1, "highest_NQR_line_MHz": 0.629}, "O2": {"Vzz_1e21_V_per_m2": 7.61, "asymmetry": 0.55, "isotope": "17O", "quadrupole_coupling_size_MHz": 4.71, "highest_NQR_line_MHz": 1.34}, "F": {"Vzz_1e21_V_per_m2": -0.74, "asymmetry": 0.0}}}, "structure": {"origin_choice": 2, "cell": {"a": 3.812, "c": 13.111}, "sites": [["Eu", "2c", 0.25, 0.25, 0.1019], ["Eu", "2c", 0.25, 0.25, 0.3786], ["Ga", "2c", 0.25, 0.25, 0.7729], ["O", "2c", 0.25, 0.25, 0.9172], ["O", "4f", 0.75, 0.25, 0.2544], ["F", "2c", 0.25, 0.25, 0.5691]], "relaxed_in": "r²SCAN", "starting_structure": "a calculated one from the Open Quantum Materials Database"}, "ground_state": {"method": "r²SCAN", "program": "dft", "energy_above_hull_meV_per_atom": 92, "magnetic_order": "ferromagnetic", "kind_of_order_is_decided_in_this_method": false}, "notes_on_the_results": {"notes": ["By Löwdin's projections, Ga's p orbital along the axis of Vzz holds 0.43 electrons, and the two across it 0.46 each on average. These counts move charge from anions to cations, so they compare only between sites with like neighbours, and to about 0.03 electron. In our tests an imbalance of under 0.2 electron followed the gradient poorly.", "At Eu1, Eu2, O1, O2 and F, a coarser mesh of k-points may change the gradient by up to a quarter, or by 0.04 × 10²¹ V/m² where it is small.", "The remaining notes are on the crystal's structure and ground state.", "Going by its formulas, the lowest mixture of competing phases holds more trivalent Eu than the crystal does. r²SCAN binds that ion too weakly, and so puts the crystal too low against that mixture.", "The magnetic order is undecided, since the lowest states are too close to rank with confidence.", "r²SCAN puts europium's filled 4f states too high, which often closes a gap, and then makes its magnetic order unreliable. In that functional the crystal's electrons nearly fill whole bands, so the real one may well be a semiconductor."]}, "run_times": {"this_property": ["r²SCAN single point with electric field gradients, 2 runs (14 atoms, spin-polarised): 70 s (486 k-points) and 72 s (972 k-points) on 16 vCPUs (Intel Xeon).", "r²SCAN single point (14 atoms, 484 k-points, spin-polarised): 77 s on 16 vCPUs (Intel Xeon).", "Together these used 58 vCPU-minutes."]}}